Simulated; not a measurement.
{"formula": "SrAsS3", "space_group": "P2_1/c", "property": "spin–orbit splittings at the band edges", "method": {"name": "r²SCAN with spin–orbit coupling", "program": "dft", "known_error": "In our tests on 11 semiconductors with no atom heavier than tellurium, r²SCAN's split-off energies were typically 5% under the measured ones (in Carrier and Wei, arXiv:cond-mat/0403409), while its gaps are usually too narrow, and its spin splittings have had only one test against measurement (Sakano et al., arXiv:1205.3005)."}, "notes": ["The bands, and so the gap, were made self-consistent with spin–orbit coupling, with no atom moved.", "The crystal has an inversion, which with time reversal keeps every level twofold, so no band's spins are split.", "Coordinates of k are in the reciprocal axes of the conventional cell.", "The remaining notes are on the crystal's structure and ground state.", "The gap in r²SCAN+rVV10 is typically 20 to 30% too narrow, by our tests."], "structure": {"cell": {"a": 6.844, "b": 7.701, "c": 11.459, "beta": 124.43}, "sites": [["Sr", "4e", 0.2102, 0.1172, 0.2512], ["As", "4e", 0.1433, 0.613, 0.0718], ["S", "4e", 0.0883, 0.1897, 0.9371], ["S", "4e", 0.2886, 0.6976, 0.9565], ["S", "4e", 0.3896, 0.0047, 0.7731]], "relaxed_in": "r²SCAN+rVV10", "starting_structure": "a calculated one from the Open Quantum Materials Database"}, "values": {"r²SCAN_gap_without_the_coupling_eV": 2.5, "r²SCAN_gap_with_the_coupling_eV": 2.5, "valence_top_at": "near k = (0.42, 0, −0.37)", "conduction_bottom_at": "zone-boundary point k = (0.5, 0, 0)", "valence_spin_splitting_meV": 0, "valence_spin_splitting_coefficient_α_eV_Å": 0, "conduction_spin_splitting_meV": 0, "conduction_spin_splitting_coefficient_α_eV_Å": 0}, "ground_state": {"method": "r²SCAN+rVV10", "program": "dft", "energy_above_hull_meV_per_atom": 0, "magnetic_order": "none"}, "notes_on_the_results": {"notes": ["Without the coupling, neither edge is a threefold level that lies clear of the other bands, so no split-off energy is given."]}, "run_times": {"this_property": ["r²SCAN single point (20 atoms, 24 k-points): 19 s on 4 vCPUs (AMD EPYC).", "r²SCAN single point (20 atoms, 80 k-points): 11 s on 16 vCPUs (AMD EPYC).", "r²SCAN single point with band energies, 3 runs (20 atoms, 24 k-points): from 9 s (bands at 20 k-points) to 19 s (bands at 71 k-points) on 16 vCPUs (AMD EPYC), summing to 39 s.", "r²SCAN+SOC single point with band energies (20 atoms, 24 k-points, with a search for the band edges over many further k-points): 24 s on 16 vCPUs (AMD EPYC).", "Together these used 21 vCPU-minutes."]}}